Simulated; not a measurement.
{"formula": "CoTe2O5", "space_group": "Pnma", "property": "band gap", "method": {"name": "HSE06, without phonons or spin–orbit coupling, but for the values that name the coupling", "program": "dft", "known_error": "In our tests on 44 magnetic insulators of 3d metals, HSE06 missed the measured gap, mostly an edge of absorption, by 0.7 eV on average, and was usually too wide."}, "notes": ["HSE06's band edges were sought on its k-mesh, at points where the ground state's bands lie at or near their edges, and where its own levels pointed to a narrower gap. So a place that symmetry doesn't fix is usually taken from those bands, and is only rough.", "Excitations within a partly filled d shell can absorb light far below this gap.", "That is with the moments along c, and is only an estimate, since a magnet's band edges may be other states in the two methods.", "Coordinates of k are in the reciprocal axes of the conventional cell.", "The remaining notes are on the crystal's structure and ground state.", "r²SCAN+U can choose the wrong magnetic order, or give one to a crystal that really has none."], "values": {"band_gap_eV": 3.71, "gap_type": "indirect, but nearly direct", "valence_top_at": "Γ", "conduction_bottom_at": "near k = (0, 0, 0.25)", "least_direct_gap_eV": 3.73, "least_direct_gap_at": "Γ", "band_gap_with_spin_orbit_eV": 3.64, "sizes_of_the_largest_moments_within_atomic_spheres_μB": {"Co": 2.61}}, "structure": {"cell": {"a": 8.949, "b": 12.222, "c": 8.626}, "sites": [["Co", "8d", 0.012, 0.1206, 0.0172], ["Te", "4c", 0.1034, 0.25, 0.7024], ["Te", "4c", 0.3282, 0.25, 0.1833], ["Te", "8d", 0.1496, 0.5131, 0.3394], ["O", "4c", 0.1179, 0.25, 0.1605], ["O", "4c", 0.4723, 0.25, 0.6261], ["O", "8d", 0.0142, 0.6325, 0.3985], ["O", "8d", 0.1197, 0.5113, 0.1234], ["O", "8d", 0.16, 0.6308, 0.8224], ["O", "8d", 0.1865, 0.1081, 0.8513]], "relaxed_in": "r²SCAN+U (U = 2.3 eV on Co)", "starting_structure": "a calculated one from the Materials Project"}, "ground_state": {"method": "r²SCAN+U", "program": "dft", "energy_above_hull_meV_per_atom": 14, "band_gap_eV": 2.97, "band_gap_with_spin_orbit_eV": 2.9, "magnetic_order": "antiferromagnetic"}, "notes_on_the_results": {"notes": ["At their nearest, the two edges' k-points lie 0.18 Å⁻¹ apart.", "The gap with spin–orbit coupling is HSE06's, less the 0.07 eV that the coupling takes from the gap in r²SCAN+U on this structure."]}, "run_times": {"this_property": ["HSE06 single point with band energies (64 atoms, 4 k-points, bands at 5 k-points, spin-polarised): 4.5 min on 32 vCPUs (Intel Xeon)."]}}